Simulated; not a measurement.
{"formula": "Nb5Se4", "space_group": "I4/m", "property": "orbital make-up of the electronic states", "method": {"name": "r²SCAN, with Löwdin's projections of the states", "program": "our DFT code", "known_error": "In our tests on 61 crystals, our DFT code and VASP agreed within 0.05 eV on a centre and 1 point on a share nine times in ten, but another choice of orbitals often changes a share by 10 to 60% of itself, and typically moves a centre by 0.1 eV, or by 0.3 for an early metal's d and 0.7 for a metal's p."}, "notes": ["Our DFT code projects the states on free atoms' orbitals, made orthogonal by Löwdin's method, and our own script averages over energy, so counts and shares are approximate.", "A shell's centre is the mean energy of the middle 80% of its filled states, over all its element's atoms, and its marks are the means around their 10% and 90% points. Its count includes its share of the bonds, so a formally empty shell has one too.", "Energies are from the Fermi level, and states are counted down to −17 eV. A shell may have gaps between its marks, so its centre is a mean and needn't be a level. Weight in a distant band can pull a mark far out, and the centre too.", "Densities of states are of both spins, and are converged to about 5%, except beside narrow peaks and in dips. Those at the Fermi level are averaged over about 0.1 eV, so beside a steep edge they take in its tail.", "The rest of the states lies in shells that aren't named, such as most elements' outer s, or in no orbital, as between the atoms. Most metals' empty p shells aren't projected on, so their neighbours' counts and shares take in part of that weight.", "These states are calculated without spin–orbit coupling, which would split Se 4p."], "structure": {"cell": {"a": 9.943, "c": 3.45}, "sites": [["Nb", "2a", 0, 0, 0], ["Nb", "8h", 0.3048, 0.3737, 0], ["Se", "8h", 0.0589, 0.2809, 0]], "relaxed_in": "r²SCAN", "starting_structure": "a calculated one from the Materials Project"}, "values": {"filled_shells": {"Nb 4d": {"electrons_per_atom": 4.4, "centre_eV": -2.94, "lower_mark_eV": -7.2, "upper_mark_eV": -0.7}, "Se 4p": {"electrons_per_atom": 4.3, "centre_eV": -5.32, "lower_mark_eV": -6.9, "upper_mark_eV": -3.1}}, "states_at_the_fermi_level_per_eV_per_atom": 0.53, "mean_states_per_eV_per_atom_in_ranges_from_the_fermi_level": {"−1.5 to 0 eV": 0.43, "−0.3 to 0 eV": 0.47, "0 to 0.3 eV": 0.54, "0 to 1.5 eV": 0.7}, "shares_at_the_fermi_level_percent": {"Nb 4d": 84, "Se 4p": 10, "the rest": 6}, "states_at_the_fermi_level_per_eV_per_atom_of_its_element": {"Nb 4d": 0.81, "Se 4p": 0.12}}, "ground_state": {"method": "r²SCAN", "program": "our DFT code", "energy_above_hull_meV_per_atom": 12, "magnetic_order": "none"}, "notes_on_the_results": {"notes": ["Within 1.5 eV of the Fermi level the density of states, per eV and atom and averaged over about 0.1 eV, is highest (1.02) at the upper end of that range. Within 1.5 eV of the Fermi level it is lowest (0.35) at −0.30 eV."]}, "run_times": {"this_property": ["Our DFT code, r²SCAN single point with density of states (9 atoms, 11×11×11 k-mesh, 20×20×20 k-mesh for the density of states): 1.8 min on 16 vCPUs (AMD EPYC)."]}}